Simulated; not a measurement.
{"formula": "MnZrO4", "space_group": "P2/c", "property": "orbital make-up of the electronic states", "method": {"name": "r²SCAN+U (U = 1.7 eV on Mn), with Löwdin's projections of the states", "program": "our DFT code", "known_error": "In our tests on eleven compounds of Cr to Ni, VASP's U, which acts on other orbitals than our DFT code's, gave the d states 1 to 9 points more of the valence edge, in one made the lowest empty state another band's, and moved the d states' centre up by up to 0.4 eV and the anion's p down by up to 0.6 in the five where those were compared, while another choice of orbitals often changes a share by 10 to 60% of itself."}, "notes": ["Our DFT code projects the states on free atoms' orbitals, made orthogonal by Löwdin's method, and our own script averages over energy, so counts and shares are approximate.", "A shell's centre is the mean energy of the middle 80% of its filled states, over all its element's atoms, and its marks are the means around their 10% and 90% points. Its count includes its share of the bonds, so a formally empty shell has one too.", "What a shell has below the lowest energy that is counted, as in the 2s bands of N, O and F, is left out, so its count can be short.", "Energies are from the valence-band top, and states are counted down to −12 eV. A shell may have gaps between its marks, so its centre is a mean and needn't be a level. Weight in a distant band can pull a mark far out, and the centre too.", "The U lowers the filled states of the shell that it acts on and raises the empty ones, so these figures depend on its size.", "The shares of the highest filled and the lowest empty state are means over any states that are degenerate with them. Those within 0.3 eV can differ, since a flatter band nearby can outweigh that state.", "The rest of the states lies in shells that aren't named, such as most elements' outer s, or in no orbital, as between the atoms. Most metals' empty p shells aren't projected on, so their neighbours' counts and shares take in part of that weight.", "The remaining notes are on the crystal's structure and ground state.", "In our tests on oxides, the gap in r²SCAN with a U missed measured ones by 0.5 eV on average, and was about as often too wide as too narrow.", "r²SCAN+U can choose the wrong magnetic order, or give one to a crystal that really has none."], "structure": {"cell": {"a": 4.779, "b": 5.204, "c": 5.04, "beta": 98.84}, "sites": [["Mn", "2e", 0, 0.1634, 0.25], ["Zr", "2f", 0.5, 0.719, 0.25], ["O", "4g", 0.2313, 0.0794, 0.9832], ["O", "4g", 0.2571, 0.4055, 0.402]], "relaxed_in": "r²SCAN+U (U = 1.7 eV on Mn)", "starting_structure": "a calculated one from the Alexandria database"}, "values": {"filled_shells": {"Mn 3d": {"electrons_per_atom": 4.8, "centre_eV": -3.87, "lower_mark_eV": -5.8, "upper_mark_eV": -1.1}, "Zr 4d": {"electrons_per_atom": 1.7, "centre_eV": -3.49, "lower_mark_eV": -5.5, "upper_mark_eV": -1.3}, "O 2p": {"electrons_per_atom": 4.9, "centre_eV": -2.76, "lower_mark_eV": -5.3, "upper_mark_eV": -0.6}}, "shares_within_0.3_eV_of_the_valence_band_top_percent": {"O 2p": 84, "Mn 3d": 12, "Zr 4d": 2, "the rest": 2}, "shares_within_0.3_eV_of_the_conduction_band_bottom_percent": {"Mn 3d": 57, "O 2p": 29, "Zr 4d": 7, "the rest": 8}, "shares_of_the_highest_filled_state_percent": {"O 2p": 85, "Mn 3d": 12, "Zr 4d": 2, "the rest": 1}, "shares_of_the_lowest_empty_state_percent": {"Mn 3d": 59, "O 2p": 25, "Zr 4d": 8, "the rest": 8}}, "ground_state": {"method": "r²SCAN+U", "program": "our DFT code", "energy_above_hull_meV_per_atom": 44, "magnetic_order": "antiferromagnetic"}, "run_times": {"this_property": ["Our DFT code, r²SCAN+U single point with density of states (24 atoms, 80 k-points, 704-point k-mesh for the density of states, spin-polarised): 59 s on 16 vCPUs (AMD EPYC)."]}}